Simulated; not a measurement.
{"formula": "PdAlTe4", "space_group": "C2/m", "property": "one free layer's structure and bands, and the energy to peel it off the crystal", "method": {"name": "r²SCAN+rVV10", "program": "dft", "known_error": "In our tests its exfoliation energies lay within the wide scatter of measurements for three crystals and 35% under the one measurement for a fourth, and of gapless layers only graphene has been compared, whose work function it put 0.3 eV too low."}, "notes": ["Energies are for each Å² that the layer has in the crystal.", "The layer's values leave out spin–orbit coupling.", "The shortest contact between the crystal's layers is Te–Te.", "The layer was relaxed with about 14 Å of vacuum between its images, keeping its symmetry, and wasn't tested for distortions or unstable vibrations.", "The space group and the ground state are the bulk crystal's, as are the sizes of the errors in the later notes, though their warnings about the method hold for the layer too."], "caution": "Some of these results are doubtful; see the notes after them.", "structure": {"free_layer": {"layer_group_in_its_standard_setting": "p2/m11", "cell": {"a": 3.657, "b": 6.822, "gamma": 90.0}, "columns": ["element", "x", "y", "height_Å"], "atoms": [["Pd", 0.0, 0.0, 0.0], ["Al", 0.5, 0.5, 0.0], ["Te", 0.0, 0.688, -1.656], ["Te", 0.5, 0.1749, -1.565], ["Te", 0.5, 0.8251, 1.565], ["Te", 0.0, 0.312, 1.656]], "relaxed_in": "r²SCAN+rVV10"}, "bulk_crystal": {"cell": {"a": 12.806, "b": 4.058, "c": 6.938, "beta": 120.79}, "sites": [["Pd", "2a", 0, 0, 0], ["Al", "2d", 0, 0.5, 0.5], ["Te", "4i", 0.1316, 0, 0.4505], ["Te", "4i", 0.3679, 0, 0.0366]], "relaxed_in": "r²SCAN+rVV10", "starting_structure": "a calculated one from the Alexandria database"}}, "values": {"exfoliation_energy_meV_per_Å2": null, "exfoliation_energy_without_relaxing_the_layer_meV_per_Å2": 44.0, "layer_band_gap_eV": null, "layer_spacing_in_the_crystal_Å": 5.5, "shortest_contact_between_layers_Å": 3.41}, "ground_state": {"method": "r²SCAN+rVV10", "program": "dft", "energy_above_hull_meV_per_atom": 59, "magnetic_order": "none"}, "notes_on_the_results": {"notes": ["The state of the free layer is in doubt, since its cell was still changing at our limit on its steps. So the relaxed layer's figures are unreliable, and none is given as a value. Its structure is given as its runs left it.", "By an estimate from runs of rigid layers, the crystal would gain 0.9 meV/Å² by sliding its layers to another stacking."]}, "run_times": {"this_property": ["r²SCAN+rVV10 single point, 11 runs (6 atoms): from 17 s (112 k-points, spin-polarised, cell with vacuum) to 32 s (1,344 k-points) on 16 vCPUs (AMD EPYC), summing to 4.8 min.", "r²SCAN+rVV10 single point, 2 runs (6 atoms, cell with vacuum): 21 s (120 k-points) and 26 s (112 k-points) on 4 vCPUs (AMD EPYC).", "r²SCAN+rVV10 relaxation in a fixed cell, 14 runs (6 atoms, 112 k-points, cell with vacuum): from 12 s (4 steps) to 39 s (spin-polarised, 5 steps) on 16 vCPUs (AMD EPYC), summing to 5.3 min.", "r²SCAN+rVV10 single point with band energies (6 atoms, 120 k-points, bands at 161 k-points, cell with vacuum): 12 s on 16 vCPUs (AMD EPYC).", "Together these used 2.8 vCPU-hours."]}}